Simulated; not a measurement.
{"subject": "A step of wet etching: the Si–O bond of Si(OH)₂F–OSi(OH)₃, attacked in water by water, helped by ethylenediamine, with 3 further water molecules", "context": "The cluster is a free molecule that stands for one site of SiO₂, with no lattice to hold it. The etchant is met in amine etchants and strippers. Clusters and etchants are crossed systematically, so this needn't be a workable etch, and one step's rate isn't a film's etch rate.", "cluster_smiles": "O[Si](O)(O)[O:2][Si:1](O)(O)F", "etchant_smiles": "[OH2:3].NCCN", "numbered_atoms": "1 is the centre, 2 leaves it, and 3 or an atom like it attacks. Protons on N, O, S and halogens are free to move, so the names are of the starting forms.", "total_charge": 0, "method": {"search": "A learned potential (OrbMol-v2), with a correction for the solvent that we fitted to DFT, searched at random for the complexes, intermediates and saddles, with protons passing directly or by way of the other molecules. It kept only paths on which the named etchant breaks the named bond, though a water may bind the centre too, and which leave the cluster's other bonds whole. So an attack by another of the molecules, on another bond or on a capping group may be faster. Most of that search ran on a quicker network that we taught to copy the potential, which then refined the lowest. All structures are closed shells, so no path by way of radicals, or of the solid's own electrons and holes, was searched.", "structures_and_vibrations": "B3LYP-D4 in PySCF, in a C-PCM continuum of water with SMD's radii (but at least 2 Å for metals), then converged the lowest candidates, followed each saddle downhill to both its ends by relaxations in short steps, and gave the vibrations, by differences of its forces. Its basis is def2-SVP on H to F, and def2-TZVP on heavier atoms without the main groups' f functions, with diffuse functions on N, chalcogens and halogens. Every structure, vibration and energy here is from DFT or beyond. ", "energies": "Final energies are single points by PySCF, in the def2-TZVPD basis with density fitting, in SMD's continuum of water at 25 °C, with SMD18's radii for Br and I and at least 2 Å for each metal. Elements past Kr have def2's scalar-relativistic core potentials, and there is no other relativity, no spin–orbit coupling and no counterpoise correction. The second continuum is C-PCM, with 1.2 times the van der Waals radii (1.32 Å for H, and at least 2.4 Å for metals) and no surface tensions. The values in a vacuum are on the same structures. There most ions with two or more negative charges don't bind their last electrons, which only the basis holds in. CCSD(T) is a composite estimate of its basis limit in a vacuum, with ωB97M-V's solvation energy added: Hartree–Fock in quadruple zeta, MP2's correlation extrapolated from triple and quadruple zeta (both by PySCF), and Psi4's DLPNO-CCSD(T) less its local MP2 in triple zeta, with its normal cut-offs, but for a tight one on pairs and looser ones on triples. The bases are jun-cc-pV(n+d)Z for H, B to F and Al to Cl, cc-pwCVnZ for the d block, and aug-cc-pwCVnZ less its highest diffuse shell for the heavier p block, with core potentials from Cu on. The d block's outer cores and the heavier p block's d shells are correlated, and other cores are frozen. On 14 small reactions of ours, the local approximation was 0.014 eV (0.6% of their mean size) from canonical CCSD(T) on average, and at most 0.04 eV (3%), and bound every complex a little too weakly.", "charges_and_bond_orders": "Charges, Wiberg's bond orders (both in intrinsic atomic orbitals) and frontier levels are ωB97M-V's in SMD. Atoms are numbered by their lines in that point's own structure, and angles are in degrees.", "free_energies": "A free energy adds to each method's energy the zero-point and thermal terms of a rigid rotor and harmonic oscillator, with Grimme's free-rotor entropy for soft modes, at 1 mol/L. Each state is the lowest arrangement that was found for it, with no symmetry number or entropy of conformers, so values are for one bond. Changes of conformer and of hydrogen bonds, the moves of protons away from an intermediate's centre or within the reactants' and products' complexes, and a metal's uptake of water are all taken to be fast.", "barriers_and_rates": "The barrier is the largest rise in free energy along the path, from the separate reactants, their complex, or any intermediate that is reached before that rise's top. B3LYP-D4, with estimated thermal terms, judges which minima off the path are so reached. But where such a minimum seemed deep enough to raise the barrier, and its way in lay within about 30 kJ/mol of that top, ωB97M-V at 25 °C settles it for all methods. Every method's barrier is along the path that is lowest by ωB97M-V, which needn't be its own lowest. Rates are Eyring's, with no tunnelling or recrossing. The continuum is that of pure water at 25 °C at every temperature, which is a rough stand-in for a hot or concentrated bath, and its own entropy is counted in the energy. Bringing molecules together costs a gas's entropy here, so a barrier from the separate reactants probably grows too fast with temperature, by roughly 15 kJ/mol in 100 K, and these rates give no reliable activation energy."}, "known_errors": "These calculations missed their check against measurements, in every method. On 31 measured rates of molecules in water, ωB97M-V's barriers are 13 kJ/mol (17%) off on average, which is over a hundredfold in rate. It orders 49 of 53 clearly different pairs of molecules' rates rightly, but its differences are about as far off as the measured ones are large. Against 19 etch rates of Si, Ge and their compounds, each taken as one site's barrier, it's 27 kJ/mol (30%) off, and orders only 16 of 21 clear pairs rightly, so it doesn't predict selectivities. Its 22 activation energies are 30 kJ/mol (51%) too low on average. No molecule tested an oxidation, fluoride's attack on Si, or any bond of Si or Ge but Si–O, and nothing tested HfO₂, ZrO₂, a low-k film or any III–V compound but AlN. For Si–O bonds, ωB97M-V's barriers are 13 kJ/mol (19%) too high on average for four methylsiloxanes with H₃O⁺ and OH⁻, but 30 (30%) too low against six etch rates of silica. Water's own path also runs in such a bath, so a barrier above water's doesn't mean that this etchant slows the step. In our own tests, three new searches in place of the one, with an earlier and less thorough way of following them up, moved 102 barriers by 4 kJ/mol (6%) on average, 13 of them by over 10, and by at most 26. Converging and vibrating the structures again in a triple-zeta basis on every atom moved 21 smaller cases' barriers by 1.2 kJ/mol (1.4%) on average, and by at most 4. The forces leave out the grid's response. Adding it, on a finer grid, moved 34 structures' free energies by 0.3 kJ/mol on average (0.4% of a typical barrier), and by at most 3.", "separate_reactants": {"about": "The zero of every level is the cluster alone at 1 mol/L, and the etchant together with its waters at 1 mol/L, each in the continuum.", "cluster": {"centre": "Si6", "centre's_charge": 2.04, "centre's_neighbours": [{"atoms": "Si6–O5", "group": "O(Si), which leaves", "length_ang": 1.609, "bond_order": 0.73, "charge": -1.03, "hydrogen_bonds_accepted": 0}, {"atoms": "Si6–O7", "group": "OH", "length_ang": 1.621, "bond_order": 0.78, "charge": -0.91, "hydrogen_bonds_accepted": 0, "angle_from_the_leaving_atom": 114}, {"atoms": "Si6–O8", "group": "OH", "length_ang": 1.618, "bond_order": 0.78, "charge": -0.91, "hydrogen_bonds_accepted": 0, "angle_from_the_leaving_atom": 109}, {"atoms": "Si6–F9", "group": "F", "length_ang": 1.608, "bond_order": 0.63, "charge": -0.58, "hydrogen_bonds_accepted": 0, "angle_from_the_leaving_atom": 106}], "highest_filled_eV": -11.588, "lowest_empty_eV": 0.46, "imaginary_modes_counted_as_real_per_cm": ["20i"]}, "etchant_with_its_waters": {"molecules": "C₂H₈N₂ + 4 H₂O", "highest_filled_eV": -9.673}}, "mechanism": "associative: the centre takes a new group, and the bond breaks afterwards", "lowest_path_found": [{"point": "the reactants' complex", "molecules": "Si₂H₃O₆F²⁻ + C₂H₁₀N₂²⁺ + 4 H₂O", "free_energy_at_25_C_kJ_per_mol": {"ωB97M-V": -16.2, "PBE0-D3(BJ)": -33.1, "r²SCAN-D4": -35.5, "LC-ωPBE-D3(BJ)": -24.8, "ωB97M-V in C-PCM": -8.5}, "energy_without_thermal_terms_by_ωB97M-V_kJ_per_mol": -102.1, "centre": "Si6", "centre's_charge": 1.93, "centre's_neighbours": [{"atoms": "Si6–O5", "group": "O(Si), which leaves", "length_ang": 1.641, "bond_order": 0.69, "charge": -1.03, "hydrogen_bonds_accepted": 0}, {"atoms": "Si6–O7", "group": "OH", "length_ang": 1.64, "bond_order": 0.74, "charge": -0.96, "hydrogen_bonds_accepted": 0, "angle_from_the_leaving_atom": 109}, {"atoms": "Si6–O8", "group": "O", "length_ang": 1.58, "bond_order": 0.98, "charge": -1.09, "hydrogen_bonds_accepted": 2, "angle_from_the_leaving_atom": 115}, {"atoms": "Si6–F9", "group": "F", "length_ang": 1.633, "bond_order": 0.58, "charge": -0.61, "hydrogen_bonds_accepted": 0, "angle_from_the_leaving_atom": 103}]}, {"point": "saddle 1", "what": "Between the two ends of its descents, Si6–O15 forms and H34 moves from O15 to O1.", "unstable_mode_per_cm": "618i", "that_mode_mostly_changes": ["O1–H34", "O15–H34"], "free_energy_at_25_C_kJ_per_mol": {"ωB97M-V": 19.7, "PBE0-D3(BJ)": 11.0, "r²SCAN-D4": 4.3, "LC-ωPBE-D3(BJ)": 14.3, "ωB97M-V in C-PCM": 21.7}, "energy_without_thermal_terms_by_ωB97M-V_kJ_per_mol": -64.4, "centre": "Si6", "centre's_charge": 1.93, "centre's_neighbours": [{"atoms": "Si6–O5", "group": "O(Si), which leaves", "length_ang": 1.659, "bond_order": 0.68, "charge": -1.03, "hydrogen_bonds_accepted": 0}, {"atoms": "Si6–O7", "group": "OH", "length_ang": 1.667, "bond_order": 0.72, "charge": -0.92, "hydrogen_bonds_accepted": 0, "angle_from_the_leaving_atom": 120}, {"atoms": "Si6–O8", "group": "OH", "length_ang": 1.668, "bond_order": 0.71, "charge": -0.92, "hydrogen_bonds_accepted": 0, "angle_from_the_leaving_atom": 118}, {"atoms": "Si6–F9", "group": "F", "length_ang": 1.683, "bond_order": 0.51, "charge": -0.65, "hydrogen_bonds_accepted": 0, "angle_from_the_leaving_atom": 94}, {"atoms": "Si6–O15", "group": "OH₂", "length_ang": 1.945, "bond_order": 0.39, "charge": -0.79, "hydrogen_bonds_accepted": 0, "angle_from_the_leaving_atom": 88}], "other_changing_bonds": [{"atoms": "O1–H34", "length_ang": 1.261, "bond_order": 0.37}, {"atoms": "O15–H34", "length_ang": 1.163, "bond_order": 0.47}]}, {"point": "intermediate 1", "what": "an adduct", "molecules": "Si₂H₅O₇F²⁻ + C₂H₁₀N₂²⁺ + 3 H₂O", "free_energy_at_25_C_kJ_per_mol": {"ωB97M-V": -11.4, "PBE0-D3(BJ)": -14.7, "r²SCAN-D4": -20.1, "LC-ωPBE-D3(BJ)": -19.1, "ωB97M-V in C-PCM": -5.6}, "energy_without_thermal_terms_by_ωB97M-V_kJ_per_mol": -102.7, "centre": "Si6", "centre's_charge": 1.9, "centre's_neighbours": [{"atoms": "Si6–O5", "group": "O(Si), which leaves", "length_ang": 1.726, "bond_order": 0.55, "charge": -1.04, "hydrogen_bonds_accepted": 1}, {"atoms": "Si6–O7", "group": "OH", "length_ang": 1.691, "bond_order": 0.67, "charge": -0.89, "hydrogen_bonds_accepted": 1, "angle_from_the_leaving_atom": 90}, {"atoms": "Si6–O8", "group": "OH", "length_ang": 1.687, "bond_order": 0.68, "charge": -0.9, "hydrogen_bonds_accepted": 1, "angle_from_the_leaving_atom": 92}, {"atoms": "Si6–F9", "group": "F", "length_ang": 1.751, "bond_order": 0.48, "charge": -0.66, "hydrogen_bonds_accepted": 0, "angle_from_the_leaving_atom": 178}, {"atoms": "Si6–O17", "group": "OH", "length_ang": 1.691, "bond_order": 0.66, "charge": -0.89, "hydrogen_bonds_accepted": 1, "angle_from_the_leaving_atom": 89}]}, {"point": "saddle 2", "what": "Between the two ends of its descents, Si6–O5 breaks and H35 moves from O8 to N14.", "unstable_mode_per_cm": "176i", "that_mode_mostly_changes": ["O5–Si6"], "free_energy_at_25_C_kJ_per_mol": {"ωB97M-V": 21.2, "PBE0-D3(BJ)": 20.4, "r²SCAN-D4": 12.8, "LC-ωPBE-D3(BJ)": 21.1, "ωB97M-V in C-PCM": 22.6}, "energy_without_thermal_terms_by_ωB97M-V_kJ_per_mol": -66.7, "centre": "Si6", "centre's_charge": 1.92, "centre's_neighbours": [{"atoms": "Si6–O5", "group": "O(Si), which leaves", "length_ang": 2.253, "bond_order": 0.24, "charge": -1.04, "hydrogen_bonds_accepted": 2}, {"atoms": "Si6–O7", "group": "OH", "length_ang": 1.644, "bond_order": 0.76, "charge": -0.92, "hydrogen_bonds_accepted": 0, "angle_from_the_leaving_atom": 86}, {"atoms": "Si6–O8", "group": "OH", "length_ang": 1.638, "bond_order": 0.75, "charge": -0.92, "hydrogen_bonds_accepted": 1, "angle_from_the_leaving_atom": 85}, {"atoms": "Si6–F9", "group": "F", "length_ang": 1.663, "bond_order": 0.54, "charge": -0.64, "hydrogen_bonds_accepted": 0, "angle_from_the_leaving_atom": 179}, {"atoms": "Si6–O16", "group": "OH", "length_ang": 1.654, "bond_order": 0.71, "charge": -0.9, "hydrogen_bonds_accepted": 1, "angle_from_the_leaving_atom": 84}]}, {"point": "the products' complex", "molecules": "SiH₃O₄⁻ + SiH₂O₃F⁻ + C₂H₁₀N₂²⁺ + 3 H₂O", "free_energy_at_25_C_kJ_per_mol": {"ωB97M-V": -1.4, "PBE0-D3(BJ)": -16.5, "r²SCAN-D4": -17.5, "LC-ωPBE-D3(BJ)": -8.2, "ωB97M-V in C-PCM": 3.2}, "energy_without_thermal_terms_by_ωB97M-V_kJ_per_mol": -85.4, "centre": "Si6", "centre's_charge": 1.93, "centre's_neighbours": [{"atoms": "Si6–O5", "group": "O(Si), which leaves", "length_ang": 3.411, "bond_order": 0, "charge": -1.08, "hydrogen_bonds_accepted": 2}, {"atoms": "Si6–O7", "group": "OH", "length_ang": 1.625, "bond_order": 0.78, "charge": -0.97, "hydrogen_bonds_accepted": 0}, {"atoms": "Si6–O8", "group": "O", "length_ang": 1.582, "bond_order": 0.94, "charge": -1.05, "hydrogen_bonds_accepted": 3}, {"atoms": "Si6–F9", "group": "F", "length_ang": 1.627, "bond_order": 0.6, "charge": -0.6, "hydrogen_bonds_accepted": 0}, {"atoms": "Si6–O16", "group": "OH", "length_ang": 1.664, "bond_order": 0.68, "charge": -0.9, "hydrogen_bonds_accepted": 1}]}], "barrier": {"at_25_C_kJ_per_mol": {"ωB97M-V": 37.4, "PBE0-D3(BJ)": 53.5, "r²SCAN-D4": 48.3, "LC-ωPBE-D3(BJ)": 45.8, "ωB97M-V in C-PCM": 31.1}, "range_over_the_methods_kJ_per_mol": 22.4, "that_range_as_percent_of_ωB97M-V's_barrier": 60, "by_ωB97M-V_it_runs": "from the reactants' complex to saddle 2", "its_parts_by_ωB97M-V_kJ_per_mol": {"energy_in_a_vacuum": -78.1, "the_continuum": 113.5, "zero_point_energy": -1.8, "thermal_enthalpy": -1.0, "minus_T_times_entropy": 4.9}, "the_same_rise_by_the_structures'_B3LYP-D4_kJ_per_mol": 62.0}, "rates": [{"celsius": 25, "barrier_by_ωB97M-V_kJ_per_mol": 37.4, "log10_of_the_rate_per_second_with_1_mol_per_L_of_etchant": {"ωB97M-V": 6.2, "PBE0-D3(BJ)": 3.4, "r²SCAN-D4": 4.3, "LC-ωPBE-D3(BJ)": 4.8, "ωB97M-V in C-PCM": 7.3}, "log10_of_the_dilute_rate_constant_from_the_separate_reactants_by_ωB97M-V_L_per_mol_s": 9.1}, {"celsius": 80, "barrier_by_ωB97M-V_kJ_per_mol": 38.2, "log10_of_the_rate_per_second_with_1_mol_per_L_of_etchant": {"ωB97M-V": 7.2, "PBE0-D3(BJ)": 4.8, "r²SCAN-D4": 5.6, "LC-ωPBE-D3(BJ)": 6.0, "ωB97M-V in C-PCM": 7.6}}], "another_path": {"mechanism": "associative: the centre takes a new group, and the bond breaks afterwards", "points": ["the reactants' complex", {"point": "saddle 3", "what": "Between the two ends of its descents, Si6–O15 forms.", "unstable_mode_per_cm": "118i", "that_mode_mostly_changes": ["Si6–O15"], "free_energy_at_25_C_kJ_per_mol": {"ωB97M-V": 20.9, "PBE0-D3(BJ)": 13.8, "r²SCAN-D4": 10.2, "LC-ωPBE-D3(BJ)": 17.7, "ωB97M-V in C-PCM": 19.2}, "energy_without_thermal_terms_by_ωB97M-V_kJ_per_mol": -62.5, "centre": "Si6", "centre's_charge": 1.95, "centre's_neighbours": [{"atoms": "Si6–O5", "group": "O(Si), which leaves", "length_ang": 1.63, "bond_order": 0.72, "charge": -1.02, "hydrogen_bonds_accepted": 0}, {"atoms": "Si6–O7", "group": "OH", "length_ang": 1.651, "bond_order": 0.73, "charge": -0.92, "hydrogen_bonds_accepted": 0, "angle_from_the_leaving_atom": 117}, {"atoms": "Si6–O8", "group": "OH", "length_ang": 1.651, "bond_order": 0.73, "charge": -0.9, "hydrogen_bonds_accepted": 1, "angle_from_the_leaving_atom": 118}, {"atoms": "Si6–F9", "group": "F", "length_ang": 1.658, "bond_order": 0.55, "charge": -0.63, "hydrogen_bonds_accepted": 0, "angle_from_the_leaving_atom": 98}, {"atoms": "Si6–O15", "group": "OH₂", "length_ang": 2.189, "bond_order": 0.25, "charge": -0.75, "hydrogen_bonds_accepted": 0, "angle_from_the_leaving_atom": 87}]}, {"point": "intermediate 2", "what": "an adduct", "molecules": "Si₂H₆O₇F⁻ + C₂H₉N₂⁺ + 3 H₂O", "free_energy_at_25_C_kJ_per_mol": {"ωB97M-V": 17.4, "PBE0-D3(BJ)": 11.0, "r²SCAN-D4": 5.0, "LC-ωPBE-D3(BJ)": 14.5, "ωB97M-V in C-PCM": 16.6}, "energy_without_thermal_terms_by_ωB97M-V_kJ_per_mol": -70.7, "centre": "Si6", "centre's_charge": 1.94, "centre's_neighbours": [{"atoms": "Si6–O5", "group": "O(Si), which leaves", "length_ang": 1.641, "bond_order": 0.7, "charge": -1.02, "hydrogen_bonds_accepted": 0}, {"atoms": "Si6–O7", "group": "OH", "length_ang": 1.656, "bond_order": 0.73, "charge": -0.92, "hydrogen_bonds_accepted": 0, "angle_from_the_leaving_atom": 118}, {"atoms": "Si6–O8", "group": "OH", "length_ang": 1.662, "bond_order": 0.71, "charge": -0.92, "hydrogen_bonds_accepted": 0, "angle_from_the_leaving_atom": 119}, {"atoms": "Si6–F9", "group": "F", "length_ang": 1.674, "bond_order": 0.53, "charge": -0.64, "hydrogen_bonds_accepted": 0, "angle_from_the_leaving_atom": 96}, {"atoms": "Si6–O15", "group": "OH₂", "length_ang": 2.05, "bond_order": 0.31, "charge": -0.74, "hydrogen_bonds_accepted": 0, "angle_from_the_leaving_atom": 88}]}, {"point": "saddle 4", "what": "Between the two ends of its descents, H34 moves from O15 to O1.", "unstable_mode_per_cm": "462i", "that_mode_mostly_changes": ["O1–H34", "O15–H34"], "free_energy_at_25_C_kJ_per_mol": {"ωB97M-V": 13.5, "PBE0-D3(BJ)": 4.1, "r²SCAN-D4": -1.4, "LC-ωPBE-D3(BJ)": 6.8, "ωB97M-V in C-PCM": 13.4}, "energy_without_thermal_terms_by_ωB97M-V_kJ_per_mol": -64.6, "note": "By ωB97M-V, with the thermal terms, it lies under a neighbouring minimum, and so is no barrier from that side.", "centre": "Si6", "centre's_charge": 1.92, "centre's_neighbours": [{"atoms": "Si6–O5", "group": "O(Si), which leaves", "length_ang": 1.658, "bond_order": 0.68, "charge": -1.03, "hydrogen_bonds_accepted": 0}, {"atoms": "Si6–O7", "group": "OH", "length_ang": 1.666, "bond_order": 0.72, "charge": -0.92, "hydrogen_bonds_accepted": 0, "angle_from_the_leaving_atom": 118}, {"atoms": "Si6–O8", "group": "OH", "length_ang": 1.674, "bond_order": 0.7, "charge": -0.92, "hydrogen_bonds_accepted": 0, "angle_from_the_leaving_atom": 119}, {"atoms": "Si6–F9", "group": "F", "length_ang": 1.694, "bond_order": 0.51, "charge": -0.65, "hydrogen_bonds_accepted": 0, "angle_from_the_leaving_atom": 93}, {"atoms": "Si6–O15", "group": "OH₂", "length_ang": 1.919, "bond_order": 0.4, "charge": -0.78, "hydrogen_bonds_accepted": 0, "angle_from_the_leaving_atom": 89}], "other_changing_bonds": [{"atoms": "O1–H34", "length_ang": 1.282, "bond_order": 0.35}, {"atoms": "O15–H34", "length_ang": 1.146, "bond_order": 0.48}]}, "intermediate 1", "saddle 2", "the products' complex"], "barrier_at_25_C_kJ_per_mol": {"ωB97M-V": 37.4, "PBE0-D3(BJ)": 53.5, "r²SCAN-D4": 48.3, "LC-ωPBE-D3(BJ)": 45.8, "ωB97M-V in C-PCM": 31.1}}, "net_reaction": {"about": "That bond's reaction with the neutral reagent, between separate molecules in the continuum with no explicit water, each at 1 mol/L but for water, which is pure. Against eight measured equilibria, ωB97M-V's net reactions are 28 kJ/mol (109%) too favourable for the four in which HF replaces a borate's OH, and 6 (47%) off on average for the rest.", "smiles": "O + O[Si](O)(O)O[Si](O)(O)F >> O[Si](O)(O)F + O[Si](O)(O)O", "free_energy_at_25_C_kJ_per_mol": {"ωB97M-V": 1.9, "PBE0-D3(BJ)": 2.2, "r²SCAN-D4": 1.5, "LC-ωPBE-D3(BJ)": 3.6, "CCSD(T)": 3.9, "ωB97M-V in C-PCM": 2.9}, "energy_without_thermal_terms_by_ωB97M-V_kJ_per_mol": 19.5}, "other_saddles_or_held_points": {"about": "These are the structures' own B3LYP-D4 energies, with no thermal terms, above the reactants' complex. None is on the paths above.", "list": [{"between": ["intermediate 1", "an adduct"], "is_a_saddle": true, "energy_kJ_per_mol": 54.2, "changing_bonds_ang": ["O–H 1.26", "N–H 1.25"]}, {"between": ["the products' complex", "an adduct"], "is_a_saddle": true, "energy_kJ_per_mol": 64.0, "changing_bonds_ang": ["O–Si 2.25"]}, {"between": ["the reactants' complex", "an adduct"], "is_a_saddle": true, "energy_kJ_per_mol": 91.1, "changing_bonds_ang": ["Si–O 2.00", "N–H 1.35", "O–H 1.16"]}]}, "starts_in_the_search": 10987, "series": ["Si–OSi(OH)₃, with OH or F on the centre, in which what changes is the number of F groups on the centre", "M(OH)₂F–OM(OH)₃, in which what changes is the element M", "Si(OH)₂F–OSi(OH)₃ with each etchant"], "structures_ang": {"the separate cluster": ["O -1.373 -2.008 1.056", "Si -1.193 -0.834 -0.059", "O -0.459 -1.336 -1.431", "O -2.723 -0.322 -0.278", "O -0.245 0.373 0.488", "Si 1.176 1.127 0.499", "O 1.483 1.993 -0.837", "O 2.341 0.025 0.709", "F 1.125 2.130 1.755", "H -0.593 -2.498 1.358", "H -0.848 -2.066 -1.935", "H -2.898 0.391 -0.910", "H 0.929 2.752 -1.075", "H 3.277 0.275 0.660"], "the reactants' complex": ["O -0.742 0.218 -1.338", "Si 0.025 1.614 -1.298", "O -0.670 2.650 -2.381", "O -0.042 2.373 0.172", "O 1.616 1.443 -1.686", "Si 2.919 0.477 -1.437", "O 2.730 -0.916 -2.281", "O 3.306 0.271 0.081", "F 4.119 1.261 -2.217", "O 1.785 1.433 1.873", "N -0.185 -1.756 0.462", "C -1.097 -1.422 1.588", "C -2.550 -1.340 1.150", "N -2.831 -0.132 0.327", "O 2.494 -1.949 1.215", "O 0.224 -1.457 -3.136", "O -2.376 2.354 1.610", "H 0.815 -1.824 0.785", "H -0.323 3.553 -2.424", "H 0.621 2.053 0.850", "H 1.835 -1.121 -2.662", "H -1.517 2.434 1.125", "H 1.390 0.704 2.374", "H 2.403 0.989 1.208", "H -0.253 -1.017 -0.293", "H -0.433 -2.659 0.041", "H -0.754 -0.472 2.021", "H -0.999 -2.204 2.351", "H -2.827 -2.227 0.562", "H -3.193 -1.304 2.039", "H -2.113 -0.002 -0.451", "H -2.779 0.741 0.901", "H 2.648 -1.839 2.165", "H 2.858 -1.110 0.787", "H -3.767 -0.181 -0.087", "H -0.228 -0.810 -2.515", "H -2.134 2.316 2.548", "H 0.024 -1.141 -4.030"], "saddle 1": ["O 0.795 0.652 0.395", "Si 0.280 -0.376 1.547", "O 1.487 -1.134 2.355", "O -0.678 -1.530 0.880", "O -0.539 0.510 2.653", "Si -1.389 1.933 2.731", "O -0.839 3.167 3.708", "O -2.701 2.123 1.718", "F -2.393 1.386 3.967", "O 3.343 0.393 -0.431", "N 0.407 -0.318 -2.141", "C -0.872 -0.043 -2.855", "C -2.049 -0.840 -2.319", "N -2.369 -0.527 -0.918", "O -0.209 2.617 1.345", "O 3.170 -2.184 0.421", "O 0.870 -2.952 -1.011", "H 0.463 0.132 -1.186", "H 2.139 -1.612 1.789", "H -1.345 -1.154 0.192", "H -0.155 3.712 3.293", "H -2.506 2.379 0.807", "H 3.937 0.946 0.098", "H 2.428 0.585 -0.088", "H 1.203 0.043 -2.679", "H 0.574 -1.335 -1.984", "H -0.723 -0.296 -3.913", "H -1.060 1.038 -2.783", "H -1.833 -1.918 -2.393", "H -2.898 -0.633 -2.993", "H -2.511 0.480 -0.798", "H -3.258 -0.965 -0.666", "H -0.512 3.331 0.764", "H 0.317 1.761 0.761", "H 3.407 -1.286 0.070", "H 4.006 -2.643 0.586", "H 1.755 -2.812 -0.608", "H 0.258 -2.629 -0.315"], "intermediate 1": ["O -0.123 0.106 -2.916", "Si -0.170 1.013 -1.531", "O 1.305 1.392 -1.044", "O -1.086 2.372 -1.786", "O -0.918 0.096 -0.400", "Si -2.385 -0.029 0.500", "O -1.557 0.399 1.911", "O -3.132 1.164 -0.429", "F -3.853 -0.206 1.438", "O -1.525 -2.222 -2.463", "N 1.010 -1.797 0.295", "C 1.311 -1.606 1.741", "C 1.996 -0.284 2.048", "N 1.199 0.910 1.653", "O 1.990 3.900 -0.523", "O 3.029 -0.589 -1.265", "O -2.501 -1.655 0.046", "H -0.647 -0.730 -2.860", "H -2.280 -2.403 -3.041", "H -1.992 2.230 -1.436", "H -2.102 0.406 2.711", "H -4.036 1.376 -0.156", "H -1.917 -2.050 -1.571", "H 0.208 -1.189 -0.004", "H 0.747 -2.771 0.106", "H 1.829 -1.551 -0.312", "H 0.366 -1.702 2.291", "H 1.981 -2.415 2.058", "H 2.971 -0.216 1.547", "H 2.162 -0.243 3.132", "H 1.278 1.118 0.611", "H 0.182 0.793 1.873", "H 1.702 2.966 -0.741", "H 1.177 4.424 -0.567", "H 2.423 0.216 -1.261", "H 3.100 -0.854 -2.194", "H 1.539 1.741 2.149", "H -3.283 -2.108 0.391"], "saddle 2": ["O -2.459 -1.035 -1.051", "Si -1.020 -1.804 -0.937", "O -1.226 -3.278 -0.185", "O -0.617 -2.003 -2.523", "O 0.126 -1.093 -0.078", "Si 0.154 -0.726 2.144", "O -0.497 -2.229 2.289", "O -0.801 0.559 1.799", "F 0.193 -0.449 3.784", "O -3.449 -0.149 1.327", "N 1.476 1.044 -1.122", "C 0.674 1.968 -1.967", "C -0.323 2.773 -1.153", "N -1.289 1.917 -0.454", "O 2.630 -1.989 -0.308", "O 1.788 -0.573 1.937", "O 2.566 2.020 1.349", "H -2.884 -0.743 -0.204", "H -2.017 -3.801 -0.382", "H 0.226 -2.437 -2.718", "H -0.728 -2.726 1.478", "H -3.764 -0.860 1.905", "H 2.226 0.611 -1.671", "H -2.570 0.109 1.689", "H 1.926 1.531 -0.317", "H 0.896 0.250 -0.726", "H 0.162 1.358 -2.726", "H 1.367 2.648 -2.479", "H 0.211 3.380 -0.404", "H -0.812 3.476 -1.851", "H -2.005 2.501 -0.017", "H -1.783 1.315 -1.118", "H 1.654 -1.822 -0.377", "H 2.715 -2.929 -0.089", "H -0.858 0.984 0.875", "H 2.202 -1.038 1.176", "H 2.381 1.115 1.692", "H 3.527 2.124 1.413"], "the products' complex": ["O -2.310 -0.891 1.277", "Si -2.579 0.748 1.427", "O -1.931 1.283 2.850", "O -4.218 0.867 1.628", "O -1.978 1.464 0.147", "Si 1.273 2.033 1.007", "O 0.065 2.983 0.480", "O 1.727 0.849 0.061", "F 2.500 3.070 1.262", "O 3.685 -0.835 0.635", "N 0.127 -1.388 -0.150", "C -0.132 -1.771 -1.561", "C -1.329 -1.071 -2.181", "N -1.223 0.413 -2.168", "O 2.132 -3.033 1.033", "O 0.820 1.503 2.519", "O 1.493 1.144 -2.557", "H -2.547 -1.456 2.027", "H -0.954 1.393 2.840", "H -4.580 1.747 1.808", "H -0.794 2.453 0.320", "H 2.972 -0.157 0.438", "H 0.761 -2.085 0.298", "H 4.149 -0.500 1.417", "H 0.641 -0.467 -0.077", "H -0.747 -1.332 0.411", "H 0.784 -1.572 -2.132", "H -0.325 -2.852 -1.592", "H -1.411 -1.406 -3.224", "H -2.258 -1.342 -1.661", "H -1.874 0.817 -2.849", "H -0.261 0.739 -2.422", "H 2.787 -2.295 0.921", "H 2.452 -3.746 0.460", "H -1.494 0.827 -1.209", "H 1.267 0.716 2.866", "H 1.663 2.071 -2.781", "H 1.646 1.078 -1.567"], "saddle 3": ["O 1.125 0.550 0.507", "Si 0.366 -0.280 1.643", "O 1.438 -0.825 2.769", "O -0.453 -1.581 1.061", "O -0.727 0.712 2.385", "Si -1.641 2.045 2.165", "O -1.241 3.394 3.029", "O -2.504 2.168 0.763", "F -2.941 1.576 3.081", "O 3.610 0.042 -0.186", "N 0.399 -0.233 -1.975", "C -0.940 0.190 -2.481", "C -2.076 -0.727 -2.056", "N -2.334 -0.713 -0.609", "O -0.022 2.802 0.900", "O 3.509 -2.653 -0.542", "O 0.801 -2.960 -1.066", "H 0.504 -1.268 -1.928", "H 1.109 -1.407 3.470", "H -1.198 -1.300 0.405", "H -1.810 3.561 3.796", "H -2.015 2.542 0.016", "H 4.188 0.301 0.547", "H 2.678 0.261 0.119", "H 0.621 0.123 -0.995", "H 1.141 0.124 -2.585", "H -0.892 0.197 -3.578", "H -1.111 1.222 -2.140", "H -1.847 -1.761 -2.361", "H -2.963 -0.410 -2.632", "H -2.573 0.234 -0.297", "H -3.154 -1.290 -0.408", "H 0.557 1.996 0.661", "H 0.547 3.424 1.378", "H 3.603 -1.672 -0.420", "H 4.083 -2.871 -1.292", "H 1.771 -2.903 -0.899", "H 0.393 -2.609 -0.244"], "intermediate 2": ["O 0.879 0.640 0.324", "Si 0.337 -0.338 1.482", "O 1.510 -1.124 2.325", "O -0.665 -1.487 0.857", "O -0.471 0.560 2.598", "Si -1.348 1.938 2.752", "O -0.715 3.175 3.652", "O -2.621 2.192 1.714", "F -2.290 1.395 4.025", "O 3.398 0.331 -0.458", "N 0.452 -0.341 -2.161", "C -0.812 -0.005 -2.873", "C -2.022 -0.765 -2.354", "N -2.340 -0.458 -0.952", "O -0.248 2.709 1.204", "O 3.174 -2.239 0.391", "O 0.840 -2.994 -0.999", "H 0.534 0.105 -1.197", "H 2.154 -1.620 1.770", "H -1.322 -1.107 0.166", "H -0.078 3.729 3.179", "H -3.486 1.985 2.098", "H 3.990 0.873 0.084", "H 2.474 0.529 -0.125", "H 1.262 -0.015 -2.700", "H 0.573 -1.364 -2.011", "H -0.673 -0.245 -3.935", "H -0.960 1.081 -2.783", "H -1.844 -1.849 -2.440", "H -2.859 -0.520 -3.032", "H -2.461 0.551 -0.825", "H -3.238 -0.880 -0.707", "H -0.791 3.162 0.540", "H 0.266 1.946 0.717", "H 3.425 -1.345 0.040", "H 4.003 -2.713 0.552", "H 1.731 -2.860 -0.608", "H 0.241 -2.631 -0.310"], "saddle 4": ["O 1.022 0.527 0.377", "Si 0.402 -0.444 1.523", "O 1.520 -1.126 2.501", "O -0.479 -1.648 0.831", "O -0.563 0.492 2.461", "Si -1.376 1.935 2.374", "O -0.871 3.185 3.351", "O -2.539 2.138 1.187", "F -2.520 1.470 3.534", "O 3.487 -0.003 -0.530", "N 0.321 -0.182 -2.161", "C -1.007 0.287 -2.652", "C -2.172 -0.549 -2.150", "N -2.338 -0.503 -0.691", "O -0.128 2.538 1.047", "O 3.464 -2.285 0.984", "O 0.668 -2.960 -1.334", "H 0.535 0.132 -1.171", "H 2.256 -1.607 2.043", "H -1.216 -1.261 0.221", "H -0.156 3.712 2.966", "H -3.439 1.957 1.494", "H 4.113 0.666 -0.214", "H 2.598 0.283 -0.182", "H 1.074 0.189 -2.751", "H 0.411 -1.218 -2.157", "H -0.989 0.245 -3.749", "H -1.112 1.339 -2.350", "H -2.029 -1.599 -2.452", "H -3.069 -0.181 -2.680", "H -2.452 0.462 -0.363", "H -3.200 -0.990 -0.434", "H -0.540 3.017 0.312", "H 0.479 1.661 0.626", "H 3.616 -1.493 0.408", "H 4.312 -2.450 1.423", "H 1.606 -3.127 -1.157", "H 0.312 -2.611 -0.483"]}, "run_times": ["search by a learned potential (OrbMol-v2) plus a model of solvation (38 atoms): 1,298 s on 32 vCPUs (AMD EPYC).", "convergence of saddles, with the descents to their ends, by B3LYP-D4 in C-PCM water, in PySCF, 7 runs (38 atoms): 1,085 to 2,758 s each on 16 vCPUs (AMD EPYC, Intel Xeon).", "relaxation of the lowest candidates by B3LYP-D4 in C-PCM water, in PySCF, 4 runs (38 atoms): 681 to 1,116 s each on 16 vCPUs (AMD EPYC, Intel Xeon).", "vibrations by B3LYP-D4 in C-PCM water, in PySCF, 16 runs (38 atoms): 581 to 1,502 s each on 32 vCPUs (AMD EPYC, Intel Xeon).", "def2-TZVPD single points in PySCF, in four functionals in SMD water, and in ωB97M-V also in C-PCM and a vacuum, 13 runs (38 atoms): 1,167 to 2,720 s each on 8 vCPUs (AMD EPYC).", "search by a learned potential (OrbMol-v2) plus a model of solvation, 2 runs (14 to 24 atoms): 110 to 1,442 s each on 16 vCPUs (AMD EPYC, Intel Xeon).", "relaxation of the lowest candidates by B3LYP-D4 in C-PCM water, in PySCF, 2 runs (14 to 24 atoms): 283 to 288 s each on 8 vCPUs (AMD EPYC, Intel Xeon).", "vibrations by B3LYP-D4 in C-PCM water, in PySCF, 2 runs (14 to 24 atoms): 184 to 399 s each on 16 vCPUs (AMD EPYC).", "search by a learned potential (OrbMol-v2) plus a model of solvation, 3 runs (3 to 9 atoms): 10 to 208 s each on 4 vCPUs (AMD EPYC).", "relaxation of the lowest candidates by B3LYP-D4 in C-PCM water, in PySCF, 3 runs (3 to 9 atoms): 17 to 61 s each on 4 vCPUs (AMD EPYC).", "vibrations by B3LYP-D4 in C-PCM water, in PySCF, 3 runs (3 to 9 atoms): 7 to 67 s each on 4 vCPUs (AMD EPYC).", "def2-TZVPD single points in PySCF, in four functionals in SMD water, and in ωB97M-V also in C-PCM and a vacuum, 5 runs (3 to 24 atoms): 18 to 461 s each on 4 vCPUs (AMD EPYC, Intel Xeon)."]}